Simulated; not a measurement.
{"formula": "KZnPO4", "space_group": "Pna2_1", "property": "orbital make-up of the electronic states", "method": {"name": "r²SCAN, with Löwdin's projections of the states", "program": "our DFT code", "known_error": "In our tests on 61 crystals, our DFT code and VASP agreed within 0.05 eV on a centre and 1 point on a share nine times in ten, but another choice of orbitals often changes a share by 10 to 60% of itself, and typically moves a centre by 0.1 eV, or by 0.3 for an early metal's d and 0.7 for a metal's p."}, "notes": ["Our DFT code projects the states on free atoms' orbitals, made orthogonal by Löwdin's method, and our own script averages over energy, so counts and shares are approximate.", "A shell's centre is the mean energy of the middle 80% of its filled states, over all its element's atoms, and its marks are the means around their 10% and 90% points. Its count includes its share of the bonds, so a formally empty shell has one too.", "What a shell has below the lowest energy that is counted, as in the 2s bands of N, O and F, is left out, so its count can be short.", "In our tests against measurement (in arXiv:1505.05245 and arXiv:2007.11150), r²SCAN put the d states of Zn and Cd 1.6 to 3.2 eV too high.", "Energies are from the valence-band top, and states are counted down to −12 eV, or −17 for K 3p and Zn 3d. A shell may have gaps between its marks, so its centre is a mean and needn't be a level. Weight in a distant band can pull a mark far out, and the centre too.", "The shares of the highest filled and the lowest empty state are means over any states that are degenerate with them. Those within 0.3 eV can differ, since a flatter band nearby can outweigh that state.", "The remaining notes are on the crystal's structure and ground state.", "A real form can lie above another if it is made at high pressure or temperature. DFT can also misrank two forms, as r²SCAN puts rutile above anatase, and hcp Co above bcc.", "The gap in r²SCAN is typically 20 to 30% too narrow, by our tests."], "caution": "Some of these results are doubtful; see the notes after them.", "structure": {"cell": {"a": 8.513, "b": 8.991, "c": 5.305}, "sites": [["K", "4a", 0.0029, 0.236, 0], ["Zn", "4a", 0.1965, 0.5845, 0.0092], ["P", "4a", 0.2087, 0.4238, 0.506], ["O", "4a", 0.0303, 0.4214, 0.48], ["O", "4a", 0.2178, 0.9366, 0.7398], ["O", "4a", 0.235, 0.7815, 0.1404], ["O", "4a", 0.2375, 0.0592, 0.1637]], "relaxed_in": "r²SCAN", "starting_structure": "a calculated one from the Materials Project"}, "values": {"filled_shells": {"K 3p": {"electrons_per_atom": 6.0, "centre_eV": -11.18, "lower_mark_eV": -11.2, "upper_mark_eV": -11.1}, "Zn 3d": {"electrons_per_atom": 9.9, "centre_eV": -3.85, "lower_mark_eV": -5.5, "upper_mark_eV": -1.7}, "P 3p": {"electrons_per_atom": 1.1, "centre_eV": -4.79, "lower_mark_eV": -6.0, "upper_mark_eV": -2.2}, "O 2p": {"electrons_per_atom": 5.2, "centre_eV": -2.54, "lower_mark_eV": -6.3, "upper_mark_eV": -0.2}}, "shares_within_0.3_eV_of_the_valence_band_top_percent": {"O 2p": 92, "Zn 3d": 7, "the rest": 2}, "shares_within_0.3_eV_of_the_conduction_band_bottom_percent": {"O 2p": 5, "the rest": 95}, "shares_of_the_highest_filled_state_percent": {"O 2p": 89, "Zn 3d": 9, "the rest": 1}, "shares_of_the_lowest_empty_state_percent": {"O 2p": 3, "the rest": 97}}, "ground_state": {"method": "r²SCAN", "program": "our DFT code", "energy_above_hull_meV_per_atom": 10, "magnetic_order": "none"}, "notes_on_the_results": {"notes": ["The highest energy at which K 3p holds most of the states is −11.09 eV, and the next band begins 2.85 eV above that.", "The rest of the states lies in shells that aren't named, such as most elements' outer s, or in no orbital, as between the atoms. At the conduction-band bottom it is so large that the named shells are a poor description. Most metals' empty p shells aren't projected on, so their neighbours' counts and shares take in part of that weight.", "The remaining notes are on the crystal's structure and ground state.", "The crystal lies 10 meV per atom above another structure of this formula, one from the Materials Project in space group P6_3."]}, "run_times": {"this_property": ["Our DFT code, r²SCAN single point with density of states (28 atoms, 45 k-points, 539-point k-mesh for the density of states): 73 s on 16 vCPUs (AMD EPYC)."]}}